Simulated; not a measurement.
{"molecule": "Hf(NHMe)(NMe2)3", "what": "How tris(dimethylamido)(methylamido)hafnium ionises, takes up an electron and breaks into ions, in the gas", "formula": "C7H22HfN4", "ligands": {"NHMe": "methylamido", "NMe2": "dimethylamido"}, "about": "Each species is calculated as one molecule in vacuum, in its lowest form found. Molecules are chosen to fill series, and some have never been made.", "series": ["The ions of M(NHMe)(NMe2)3, in the gas", "The ions of Hf(NMe2)3X, in the gas", "The ions of Hf(NHMe)X3, in the gas", "The ions of Hf(NHMe)₄₋ₙ(NMe2)ₙ, in the gas", "Ions by the loss of NHMe from M(NHMe)(NMe2)3, in the gas", "Ions by the loss of X from Hf(NMe2)3X, in the gas", "Ions by the loss of NHMe from Hf(NHMe)X3, in the gas", "Ions by the loss of NMe2 from M(NHMe)(NMe2)3, in the gas", "Ions by the loss of NMe2 from Hf(NMe2)3X, in the gas", "Ions by the loss of X from Hf(NHMe)X3, in the gas"], "method": {"program": "PySCF 2.15.1, with density fitting. Our own code converges most of its orbitals, by direct minimisation, moves the atoms, and does some of its sums in a faster order.", "structures": "Relaxed in ωB97X-D3(BJ) and def2-TZVP (def2-SVP on C and H past 12 atoms), with core potentials beyond Kr, and with diffuse s and p functions for an anion. Differences of its forces gave the harmonic vibrations. Hirshfeld's charges and spins rest on spherical, spin-restricted Hartree–Fock atoms in their ground configurations, with fractional fillings.", "search": "A neutral's shapes, conformers and spins were searched with the learned potential OrbMol-v2, and then with DFT. Each ion was relaxed in its likely spins, first in def2-SVP, from the neutral's structure, from forms that the potential proposed and, with up to 8 atoms, from stretched and bent ones. NMe2⁺ also started with a hydrogen moved on to the radical's N, O or S. An ion is given in the lowest form that any start reached, even if its bonds changed. Other isomers weren't searched for, and may lie lower.", "energies": "Differences of single points on those structures, with all electrons and scalar relativity (X2C), in x2c-TZVPPall with diffuse s, p and d functions (on H, x2c-TZVPall with a diffuse s). Each electronic state is the lowest found in ωB97X-D3(BJ), and the other methods start from it. Open shells are unrestricted, and so is a singlet where that was found to lower it. The main method is ωB97M-V, whose VV10 term is added after convergence, and B2GP-PLYP is a double hybrid. Each species has the spin that is lowest in ωB97M-V, unless all three other functionals put another lower. PBE0, and r²SCAN more so, tend to spread a hole or an extra electron too widely, which makes such ions too stable. An anion counts only if it holds its electron, in ωB97M-V and at its own structure, since the energy of one that doesn't depends on the basis.", "shared_terms": "Every method's value includes the same spin–orbit shift, from two-component X2C with Boettger's screening, in a split-valence basis, with 30% exact and 70% non-collinear Slater exchange, whose spin part is scaled where a transition metal's spin would otherwise change. In tests that scaling itself lowered a state by up to 0.14 eV (2% of an ionisation energy), and which states had it isn't recorded. The shift can also miss much of a degenerate level's lowering, which matters most in small radicals of heavy metals. Adiabatic values and thresholds are for 0 K, with the same unscaled zero-point energies. Vertical ones have none. An affinity is positive where the anion lies below the neutral.", "neutrals_whose_search_was_refined_in_PBE0-D3(BJ)_in_dft": ["Hf(NHMe)(NMe2)3", "Hf(NMe2)3", "NHMe", "NMe2"]}, "checks_against_measurements": ["On 24 measured vertical ionisation energies of transition metals' compounds (d⁰ and d¹⁰ halides and oxides, metallocenes and two carbonyls), ωB97M-V is off by a mean of 0.22 eV (2.3%), which passes the limit of 5% that was set beforehand, as do its trends. It had no case like this one, so this counts as unchecked.", "On 23 measured adiabatic ionisation energies of transition metals' compounds (small oxides, carbonyls, Cp compounds and three monofluorides), ωB97M-V is off by a mean of 0.22 eV (2.9%), which passes the limit of 5% that was set beforehand, as do its trends. It had no case like this one, so this counts as unchecked.", "On 36 measured adiabatic electron affinities of transition metals' compounds (mostly oxides and carbonyls, with only two halides), ωB97M-V is off by a mean of 0.20 eV (9.8%), which passes the limit of 12% that was set beforehand, as do its trends. It had no case like this one, so this counts as unchecked.", "On 14 measured vertical detachment energies (two thirds of them of metal halides' closed-shell anions), ωB97M-V is off by a mean of 0.13 eV (2.7%), but that is too few to judge. It gave no value for 1 more. Its mean signed error is -2.0%, and its largest is 0.22 eV. Its differences between related molecules are 17% off, and 5 of the 5 that are clearly not zero have the right sign. The other methods' mean errors are PBE0-D3(BJ) 11.1% on 14, r²SCAN-D4 15.0% on 14, B2GP-PLYP-D3(BJ) 5.4% on 14, CCSD(T) 1.2% on 14.", "On 16 measured thresholds of dissociative ionisation (of halomethanes, three hydrides and three carbonyls), ωB97M-V is off by a mean of 0.25 eV (2.1%), which passes the limit of 3% that was set beforehand, as do its trends. It had no case like this one, so this counts as unchecked.", "Vertical affinities and the other thresholds have no check of their own."], "check_of_the_search": "120 of these molecules, of up to 25 atoms, were drawn at random and calculated again from other starts, with twice the search. Of 63 main-group ones, 59 kept their ionisation energies and adiabatic affinity within 0.05 eV (about 0.5% of an ionisation energy), and in 1 a value changed by over 0.2 eV or only one search found the ion. Of 57 with a transition metal, 54 kept their ionisation energies and adiabatic affinity within 0.05 eV (about 0.5% of an ionisation energy), and in none a value changed by over 0.2 eV or only one search found the ion.", "check_in_a_second_code": "Psi4 1.11 repeated ωB97M-V's single points for 56 small molecules drawn at random, from its own first guess and with no search for the electronic state. Of 99 adiabatic ionisation energies and affinities, 88 agree within 0.02 eV (about 0.2% of an ionisation energy, or 1% of an affinity), and 9 differ by over 0.1 eV. In 8 of those Psi4's total energies are the higher, as they would be if it stopped in a higher state. The median difference is 0.3 meV. ", "ionisation": {"vertical_ionisation_energy": {"eV": {"ωB97M-V": 7.53, "PBE0-D3(BJ)": 7.09, "r²SCAN-D4": 6.8, "B2GP-PLYP-D3(BJ)": 7.49}, "agreement": "They agree on its sign, and span 0.73 eV (10% of ωB97M-V's).", "of_which_eV": {"spin–orbit": 0.0}}, "adiabatic_ionisation_energy": {"eV": {"ωB97M-V": 6.96, "PBE0-D3(BJ)": 6.75, "r²SCAN-D4": 6.59, "B2GP-PLYP-D3(BJ)": 6.9}, "agreement": "They agree on its sign, and span 0.37 eV (5% of ωB97M-V's).", "of_which_eV": {"zero-point": 0.03, "spin–orbit": 0.0}}, "the_ion's_relaxation_from_the_neutral's_structure_in_ωB97M-V_eV": -0.61, "the_orbital_that_is_emptied_in_ωB97M-V": {"percent_on": {"N 2p": 74, "H 1s": 18}, "rms_radius_Å": 2.1, "without_that_electron_it_is_a": "doublet"}}, "attachment": {"adiabatic_electron_affinity": {"eV": {"ωB97M-V": -0.74, "PBE0-D3(BJ)": -0.67, "r²SCAN-D4": -0.57, "B2GP-PLYP-D3(BJ)": -0.72}, "agreement": "They agree on its sign, and span 0.17 eV (23% of ωB97M-V's).", "of_which_eV": {"zero-point": 0.05, "spin–orbit": -0.03}}, "anion's_vertical_detachment_energy": {"eV": {"ωB97M-V": 0.25, "PBE0-D3(BJ)": 0.35, "r²SCAN-D4": 0.41, "B2GP-PLYP-D3(BJ)": 0.25}, "agreement": "They agree on its sign, and span 0.16 eV (64% of ωB97M-V's).", "of_which_eV": {"spin–orbit": 0.0}}, "the_extra_electron's_orbital_in_the_relaxed_anion_in_ωB97M-V": {"percent_on": {"Hf 5d": 42, "Hf 6s": 23, "beyond the free atoms' filled and partly filled shells": 22}, "rms_radius_Å": 2.5, "without_that_electron_it_is_a": "singlet"}, "notes": ["At the neutral's structure, Hf(NHMe)(NMe2)3⁻ isn't bound in these calculations, so no vertical affinity is given.", "In ωB97M-V the anion lies above the neutral and a free electron, so it's at best metastable."]}, "breaking": {"a_threshold_is": "The least energy that an electron has to bring, for two parts at rest in their lowest forms. An ion can appear later than that, since no barrier or rate of breaking is calculated, and attachment happens only at the molecule's resonances, which aren't calculated either. A negative threshold means that the step gives out energy. To break a bond into neutrals or an ion pair, an electron usually has to excite the molecule first, which can take several eV more than the energy given. Only the breaks that are listed were calculated, and another, such as one within a ligand or the loss of H2 or HX, may need less.", "breaks": [{"parts": [{"species": "Hf(NMe2)3", "name": "tris(dimethylamido)hafnium", "spins": {"Hf(NMe2)3": "doublet", "Hf(NMe2)3⁺": "singlet", "Hf(NMe2)3⁻": "singlet"}, "in_ωB97M-V_eV": {"adiabatic ionisation energy": 5.23, "adiabatic electron affinity": 0.11}}, {"species": "NHMe", "name": "methylaminyl radical", "spins": {"NHMe": "doublet", "NHMe⁺": "singlet", "NHMe⁻": "singlet"}, "in_ωB97M-V_eV": {"adiabatic ionisation energy, to NHMe⁺ (rearranged)": 5.94, "adiabatic electron affinity": 0.39}, "notes": ["NHMe⁺ has 1 stretched or broken C–H bond (2.00 Å) and 1 new N–H contact at a bonding distance (1.02 Å).", "In the search's def2-SVP, the lowest form with the neutral's bonds is a triplet 3.9 eV higher, which may not be a minimum."]}], "thresholds": [{"bond dissociation energy at 0 K": "Hf(NHMe)(NMe2)3 → Hf(NMe2)3 + NHMe", "eV": {"ωB97M-V": 4.36, "PBE0-D3(BJ)": 4.15, "r²SCAN-D4": 4.06, "B2GP-PLYP-D3(BJ)": 4.35}, "agreement": "They agree on its sign, and span 0.30 eV (7% of ωB97M-V's).", "of_which_eV": {"zero-point": -0.1, "spin–orbit": 0.03}}, {"dissociative ionisation": "e⁻ + Hf(NHMe)(NMe2)3 → Hf(NMe2)3⁺ + NHMe + 2 e⁻", "eV": {"ωB97M-V": 9.59, "PBE0-D3(BJ)": 9.39, "r²SCAN-D4": 9.3, "B2GP-PLYP-D3(BJ)": 9.52}, "agreement": "They agree on its sign, and span 0.29 eV (3% of ωB97M-V's).", "of_which_eV": {"zero-point": -0.03, "spin–orbit": 0.0}, "dissociation_energy_of_Hf(NHMe)(NMe2)3⁺_into_these_in_ωB97M-V_eV": 2.63}, {"dissociative ionisation": "e⁻ + Hf(NHMe)(NMe2)3 → Hf(NMe2)3 + NHMe⁺ (rearranged) + 2 e⁻", "eV": {"ωB97M-V": 10.3, "PBE0-D3(BJ)": 10.25, "r²SCAN-D4": 10.25, "B2GP-PLYP-D3(BJ)": 10.31}, "agreement": "They agree on its sign, and span 0.06 eV (1% of ωB97M-V's).", "of_which_eV": {"zero-point": 0.04, "spin–orbit": 0.03}, "dissociation_energy_of_Hf(NHMe)(NMe2)3⁺_into_these_in_ωB97M-V_eV": 3.35}, {"dissociative attachment": "e⁻ + Hf(NHMe)(NMe2)3 → Hf(NMe2)3⁻ + NHMe", "eV": {"ωB97M-V": 4.25, "PBE0-D3(BJ)": 4.05, "r²SCAN-D4": 3.97, "B2GP-PLYP-D3(BJ)": 4.15}, "agreement": "They agree on its sign, and span 0.28 eV (7% of ωB97M-V's).", "of_which_eV": {"zero-point": -0.2, "spin–orbit": 0.05}, "dissociation_energy_of_Hf(NHMe)(NMe2)3⁻_into_these_in_ωB97M-V_eV": 3.51}, {"dissociative attachment": "e⁻ + Hf(NHMe)(NMe2)3 → Hf(NMe2)3 + NHMe⁻", "eV": {"ωB97M-V": 3.97, "PBE0-D3(BJ)": 3.88, "r²SCAN-D4": 3.8, "B2GP-PLYP-D3(BJ)": 3.99}, "agreement": "They agree on its sign, and span 0.19 eV (5% of ωB97M-V's).", "of_which_eV": {"zero-point": -0.16, "spin–orbit": 0.03}, "dissociation_energy_of_Hf(NHMe)(NMe2)3⁻_into_these_in_ωB97M-V_eV": 3.24}, {"ion pair": "e⁻ + Hf(NHMe)(NMe2)3 → Hf(NMe2)3⁺ + NHMe⁻ + e⁻", "eV": {"ωB97M-V": 9.21, "PBE0-D3(BJ)": 9.12, "r²SCAN-D4": 9.05, "B2GP-PLYP-D3(BJ)": 9.16}, "agreement": "They agree on its sign, and span 0.16 eV (2% of ωB97M-V's).", "of_which_eV": {"zero-point": -0.09, "spin–orbit": 0.0}}]}, {"parts": [{"species": "Hf(NHMe)(NMe2)2", "name": "bis(dimethylamido)(methylamido)hafnium", "spins": {"Hf(NHMe)(NMe2)2": "doublet", "Hf(NHMe)(NMe2)2⁺": "singlet", "Hf(NHMe)(NMe2)2⁻": "singlet"}, "in_ωB97M-V_eV": {"adiabatic ionisation energy": 5.3, "adiabatic electron affinity": 0.16}}, {"species": "NMe2", "name": "dimethylaminyl radical", "spins": {"NMe2": "doublet", "NMe2⁺": "singlet", "NMe2⁻": "singlet"}, "in_ωB97M-V_eV": {"adiabatic ionisation energy, to NMe2⁺ (rearranged)": 5.76, "adiabatic electron affinity": 0.47}, "notes": ["NMe2⁺ has 1 stretched or broken C–H bond (1.97 Å) and 1 new N–H contact at a bonding distance (1.02 Å).", "In the search's def2-SVP, the lowest form with the neutral's bonds is a triplet 3.2 eV higher, which may not be a minimum."]}], "thresholds": [{"bond dissociation energy at 0 K": "Hf(NHMe)(NMe2)3 → Hf(NHMe)(NMe2)2 + NMe2", "eV": {"ωB97M-V": 4.12, "PBE0-D3(BJ)": 3.9, "r²SCAN-D4": 3.8, "B2GP-PLYP-D3(BJ)": 4.16}, "agreement": "They agree on its sign, and span 0.36 eV (9% of ωB97M-V's).", "of_which_eV": {"zero-point": -0.11, "spin–orbit": 0.05}}, {"dissociative ionisation": "e⁻ + Hf(NHMe)(NMe2)3 → Hf(NHMe)(NMe2)2⁺ + NMe2 + 2 e⁻", "eV": {"ωB97M-V": 9.42, "PBE0-D3(BJ)": 9.23, "r²SCAN-D4": 9.14, "B2GP-PLYP-D3(BJ)": 9.41}, "agreement": "They agree on its sign, and span 0.28 eV (3% of ωB97M-V's).", "of_which_eV": {"zero-point": -0.03, "spin–orbit": 0.01}, "dissociation_energy_of_Hf(NHMe)(NMe2)3⁺_into_these_in_ωB97M-V_eV": 2.46}, {"dissociative ionisation": "e⁻ + Hf(NHMe)(NMe2)3 → Hf(NHMe)(NMe2)2 + NMe2⁺ (rearranged) + 2 e⁻", "eV": {"ωB97M-V": 9.87, "PBE0-D3(BJ)": 9.79, "r²SCAN-D4": 9.79, "B2GP-PLYP-D3(BJ)": 9.89}, "agreement": "They agree on its sign, and span 0.10 eV (1% of ωB97M-V's).", "of_which_eV": {"zero-point": 0.04, "spin–orbit": 0.05}, "dissociation_energy_of_Hf(NHMe)(NMe2)3⁺_into_these_in_ωB97M-V_eV": 2.91}, {"dissociative attachment": "e⁻ + Hf(NHMe)(NMe2)3 → Hf(NHMe)(NMe2)2⁻ + NMe2", "eV": {"ωB97M-V": 3.95, "PBE0-D3(BJ)": 3.8, "r²SCAN-D4": 3.74, "B2GP-PLYP-D3(BJ)": 3.95}, "agreement": "They agree on its sign, and span 0.21 eV (5% of ωB97M-V's).", "of_which_eV": {"zero-point": -0.19, "spin–orbit": 0.04}, "dissociation_energy_of_Hf(NHMe)(NMe2)3⁻_into_these_in_ωB97M-V_eV": 3.21}, {"dissociative attachment": "e⁻ + Hf(NHMe)(NMe2)3 → Hf(NHMe)(NMe2)2 + NMe2⁻", "eV": {"ωB97M-V": 3.65, "PBE0-D3(BJ)": 3.5, "r²SCAN-D4": 3.4, "B2GP-PLYP-D3(BJ)": 3.69}, "agreement": "They agree on its sign, and span 0.29 eV (8% of ωB97M-V's).", "of_which_eV": {"zero-point": -0.19, "spin–orbit": 0.05}, "dissociation_energy_of_Hf(NHMe)(NMe2)3⁻_into_these_in_ωB97M-V_eV": 2.91}, {"ion pair": "e⁻ + Hf(NHMe)(NMe2)3 → Hf(NHMe)(NMe2)2⁺ + NMe2⁻ + e⁻", "eV": {"ωB97M-V": 8.95, "PBE0-D3(BJ)": 8.83, "r²SCAN-D4": 8.74, "B2GP-PLYP-D3(BJ)": 8.94}, "agreement": "They agree on its sign, and span 0.21 eV (2% of ωB97M-V's).", "of_which_eV": {"zero-point": -0.1, "spin–orbit": 0.01}}]}], "notes": ["In ωB97M-V the lowest dissociative ionisation here is e⁻ + Hf(NHMe)(NMe2)3 → Hf(NHMe)(NMe2)2⁺ + NMe2 + 2 e⁻, at 9.42 eV. It's the lowest in the other methods too.", "In ωB97M-V the lowest dissociative attachment here is e⁻ + Hf(NHMe)(NMe2)3 → Hf(NHMe)(NMe2)2 + NMe2⁻, at 3.65 eV. It's the lowest in the other methods too."]}, "structures": [{"species": "Hf(NHMe)(NMe2)3", "spin": "singlet", "in_ωB97X-D3(BJ)": {"parts": [{"part": "Hf", "count": 1, "Hirshfeld_charge_e": 0.71}, {"part": "NHMe", "count": 1, "distances_Å": {"Hf–N": 2.054}, "Hirshfeld_charge_e": -0.19}, {"part": "NMe2", "count": 1, "distances_Å": {"Hf–N": 2.056}, "Hirshfeld_charge_e": -0.19}, {"part": "NMe2", "count": 2, "distances_Å": {"Hf–N": 2.041}, "Hirshfeld_charge_e": -0.16}], "angles_degrees": {"N–Hf–N": [108, 109, 110, 111]}, "zero_point_energy_eV": 8.122, "atoms_Å": "Hf 0.000 0.000 0.000; C 2.046 -2.372 -0.273; N 1.809 -0.972 0.044; H 1.108 -2.843 -0.613; H 2.396 -2.959 0.597; H 2.784 -2.507 -1.086; H 2.654 -0.522 0.372; C -2.353 -1.450 1.564; N -1.523 -1.325 0.388; C -1.879 -2.267 -0.654; H -3.426 -1.285 1.334; H -2.063 -0.709 2.326; H -2.271 -2.455 2.027; H -1.743 -3.320 -0.332; H -2.933 -2.154 -0.977; H -1.250 -2.114 -1.549; C 0.251 1.103 2.731; N 0.000 1.518 1.365; C -0.224 2.940 1.227; H 1.146 1.596 3.160; H -0.604 1.320 3.402; H 0.434 0.013 2.779; H -0.411 3.195 0.172; H 0.651 3.530 1.565; H -1.096 3.280 1.819; C 0.564 0.823 -3.039; N -0.288 0.765 -1.874; C -1.616 1.300 -2.110; H 0.137 0.258 -3.893; H 0.721 1.865 -3.385; H 1.551 0.392 -2.809; H -1.591 2.372 -2.390; H -2.150 0.758 -2.917; H -2.238 1.216 -1.200"}}, {"species": "Hf(NHMe)(NMe2)3⁺", "spin": "doublet", "⟨S²⟩_in_ωB97M-V": 0.76, "starts_relaxed": {"by the learned potential": 36, "by DFT": 3}, "in_ωB97X-D3(BJ)": {"parts": [{"part": "Hf", "count": 1, "Hirshfeld_charge_e": 0.74, "Hirshfeld_spin": 0.0}, {"part": "NHMe", "count": 1, "distances_Å": {"Hf–N": 2.015}, "Hirshfeld_charge_e": -0.08, "Hirshfeld_spin": 0.01}, {"part": "NMe2", "count": 1, "distances_Å": {"Hf–N": 2.251}, "Hirshfeld_charge_e": 0.4, "Hirshfeld_spin": 0.92}, {"part": "NMe2", "count": 1, "distances_Å": {"Hf–N": 2.006}, "Hirshfeld_charge_e": -0.02, "Hirshfeld_spin": 0.06}, {"part": "NMe2", "count": 1, "distances_Å": {"Hf–N": 2.002}, "Hirshfeld_charge_e": -0.03, "Hirshfeld_spin": 0.01}], "angles_degrees": {"N–Hf–N": [100, 104, 115]}, "zero_point_energy_eV": 8.149, "atoms_Å": "Hf 0.000 0.000 0.000; C 1.581 -1.911 1.679; N 1.295 -1.515 0.299; H 0.953 -1.326 2.378; H 2.629 -1.725 1.965; H 1.356 -2.975 1.863; H 1.852 -2.040 -0.362; C -2.233 -2.024 1.205; N -2.027 -0.939 0.280; C -3.211 -0.478 -0.400; H -3.064 -1.792 1.894; H -1.320 -2.238 1.774; H -2.520 -2.931 0.640; H -3.766 -1.330 -0.830; H -3.882 0.008 0.333; H -2.951 0.238 -1.190; C -0.988 2.443 1.064; N -0.042 1.397 1.440; C 0.644 1.667 2.691; H -1.784 2.564 1.820; H -0.494 3.420 0.920; H -1.491 2.193 0.106; H 1.372 0.874 2.912; H -0.068 1.730 3.533; H 1.194 2.624 2.642; C -0.172 1.974 -2.558; N -0.062 0.697 -1.876; C 0.128 -0.430 -2.786; H 0.728 2.179 -3.164; H -1.045 1.995 -3.236; H -0.280 2.793 -1.832; H -0.723 -0.542 -3.482; H 1.054 -0.335 -3.380; H 0.203 -1.384 -2.221"}}, {"species": "Hf(NHMe)(NMe2)3⁻", "spin": "doublet", "⟨S²⟩_in_ωB97M-V": 0.75, "starts_relaxed": {"by the learned potential": 36, "by DFT": 3}, "in_ωB97X-D3(BJ)": {"parts": [{"part": "Hf", "count": 1, "Hirshfeld_charge_e": 0.42, "Hirshfeld_spin": 0.72}, {"part": "NHMe", "count": 1, "distances_Å": {"Hf–N": 2.119}, "Hirshfeld_charge_e": -0.35, "Hirshfeld_spin": 0.1}, {"part": "NMe2", "count": 2, "distances_Å": {"Hf–N": 2.095}, "Hirshfeld_charge_e": -0.33, "Hirshfeld_spin": 0.03}, {"part": "NMe2", "count": 1, "distances_Å": {"Hf–N": 2.13}, "Hirshfeld_charge_e": -0.42, "Hirshfeld_spin": 0.12}], "angles_degrees": {"N–Hf–N": [95, 96, 114, 159]}, "zero_point_energy_eV": 8.069, "atoms_Å": "Hf 0.000 0.000 0.000; C 1.183 -2.331 -1.731; N 1.421 -1.452 -0.601; H 0.197 -2.108 -2.176; H 1.166 -3.409 -1.461; H 1.927 -2.218 -2.550; H 2.317 -1.628 -0.173; C -2.957 -0.936 0.247; N -1.575 -1.344 0.322; C -1.454 -2.769 0.515; H -3.494 -1.417 -0.602; H -3.033 0.155 0.119; H -3.523 -1.199 1.169; H -1.954 -3.107 1.450; H -1.916 -3.348 -0.317; H -0.394 -3.056 0.579; C -1.560 1.408 2.366; N -0.875 1.593 1.110; C -0.577 2.987 0.889; H -0.969 1.780 3.233; H -2.537 1.945 2.392; H -1.763 0.339 2.545; H -0.032 3.122 -0.059; H 0.053 3.422 1.697; H -1.502 3.608 0.836; C 0.900 0.935 -2.895; N -0.090 0.988 -1.845; C -1.258 1.729 -2.257; H 0.511 0.443 -3.816; H 1.239 1.951 -3.199; H 1.783 0.373 -2.557; H -1.014 2.778 -2.537; H -1.758 1.273 -3.141; H -1.996 1.774 -1.439"}}], "run_times": ["ωB97X-D3(BJ) relaxations of a neutral species, with its vibrations, and its single points in four functionals and with spin–orbit coupling, and its ions at that structure, its Hartree–Fock orbitals and its dipole in small fields, in PySCF, 3 runs (25 to 34 atoms): 1,776 to 4,035 s each on 16 vCPUs (AMD EPYC).", "search over the ions' shapes, conformers and spins, with the learned potential OrbMol-v2, 5 runs (6 to 34 atoms): 38 to 483 s each on 4 vCPUs (AMD EPYC).", "ωB97X-D3(BJ) relaxations of a cation, with its vibrations, and its single points in four functionals and with spin–orbit coupling, in PySCF, 3 runs (25 to 34 atoms): 1,343 to 3,949 s each on 16 vCPUs (AMD EPYC).", "ωB97X-D3(BJ) relaxations of an anion, with its vibrations, and its single points in four functionals and with spin–orbit coupling, in PySCF, 3 runs (25 to 34 atoms): 2,310 to 5,782 s each on 16 vCPUs (AMD EPYC, Intel Xeon).", "ωB97X-D3(BJ) relaxations of a neutral species, with its vibrations, and its single points in four functionals and with spin–orbit coupling, and its ions at that structure, its Hartree–Fock orbitals and its dipole in small fields, in PySCF, 2 runs (6 to 9 atoms): 126 to 333 s each on 4 vCPUs (AMD EPYC).", "ωB97X-D3(BJ) relaxations of a cation, with its vibrations, and its single points in four functionals and with spin–orbit coupling, in PySCF, 2 runs (6 to 9 atoms): 101 to 185 s each on 4 vCPUs (AMD EPYC, Intel Xeon).", "ωB97X-D3(BJ) relaxations of an anion, with its vibrations, and its single points in four functionals and with spin–orbit coupling, in PySCF, 2 runs (6 to 9 atoms): 78 to 236 s each on 4 vCPUs (AMD EPYC).", "search over shapes, conformers and spins, with the learned potential OrbMol-v2 (25 atoms): 85 s on 4 vCPUs (AMD EPYC)."]}